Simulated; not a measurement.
{"formula": "BeS", "space_group": "F-43m", "property": "surface energy and band edges", "of": {"face": "(3 3 1)", "terminations": ["S, with Be at 0.28 Å beneath it as cut", "Be, with S at 0.28 Å beneath it as cut"]}, "method": {"name": "r²SCAN on a slab", "program": "dft"}, "notes": ["The cut breaks 11.6 Be–S (2.11 Å) bonds per nm², for the two new faces together.", "The slab's two sides differ, so its energy and stress are their means, and any pair of numbers is in the order of the terminations.", "The slab is bare and stoichiometric. A learned potential (PET-OMat) chose its cut.", "The remaining notes are on the crystal's structure and ground state.", "The gap in r²SCAN is typically 20 to 30% too narrow, by our tests."], "caution": "Some of these results are doubtful; see the notes after them.", "values": {"mean_surface_energy_J_per_m2": null, "ionisation_energy_eV": null, "electron_affinity_eV": null}, "structure": {"cell": {"a": 4.869}, "sites": [["Be", "4a", 0, 0, 0], ["S", "4c", 0.25, 0.25, 0.25]], "relaxed_in": "r²SCAN", "starting_structure": "a measured one from the Crystallography Open Database", "slab": {"atoms": 38, "thickness_A": 21.2, "surface_cell": {"a": 3.44, "b": 7.7, "gamma": 77.1}}}, "ground_state": {"method": "r²SCAN", "program": "dft", "energy_above_hull_meV_per_atom": 0, "magnetic_order": "none"}, "notes_on_the_results": {"notes": ["As cut, the slab has an electric field inside, from a polar cut or from charge that passes between its sides, and it wasn't relaxed. Another termination of this face needn't have one. Such a field tilts a slab's levels, and makes its energy depend on its thickness. So its figures are unreliable, and none is given as a value."], "on_the_method": {"known_error": "None applies, since it gives no value."}}, "run_times": {"this_property": ["The learned potential PET-OMat, first guess at the structure, which DFT may not use (2 atoms): 10 s on 4 vCPUs (AMD EPYC).", "The learned potential PET-OMat, screening and relaxations of candidate slabs, 3 runs (at most 128 atoms): from 36 s (1 face) to 89 s (7 faces) on 16 vCPUs, summing to 2.8 min.", "r²SCAN relaxation in a fixed cell (18 atoms, 20 k-points, cell with vacuum, 3 steps): 36 s on 4 vCPUs (Intel Xeon).", "r²SCAN relaxation in a fixed cell, 3 runs (cell with vacuum): from 21 s (24 atoms, 20 k-points, 4 steps) to 2.1 min (84 atoms, 6 k-points, 4 steps) on 16 vCPUs (AMD EPYC), summing to 4.5 min.", "r²SCAN single point, 6 runs: from 1 s (2 atoms, 396 k-points) to 24 s (24 atoms, 30 k-points, cell with vacuum) on 4 vCPUs, summing to 45 s.", "r²SCAN single point, 7 runs: from 9 s (2 atoms, 7,552 k-points) to 2.3 min (38 atoms, 128 k-points, cell with vacuum) on 16 vCPUs (AMD EPYC), summing to 5.8 min.", "r²SCAN single point with band energies, 2 runs (cell with vacuum): 19 s (24 atoms, 30 k-points, bands at 37 k-points) and 2.5 min (84 atoms, 9 k-points, bands at 17 k-points) on 16 vCPUs.", "r²SCAN single point with band energies (2 atoms, 6×6×6 k-mesh, bands at 1 k-point): 1 s on 4 vCPUs (AMD EPYC).", "HSE06 single point with band energies (2 atoms, 6×6×6 k-mesh, bands at 2 k-points): 3 s on 16 vCPUs (Intel Xeon).", "HSE06 single point, 2 runs (cell with vacuum): 29 s (18 atoms, 12 k-points) and 5.0 min (60 atoms, 4 k-points) on 16 vCPUs (AMD EPYC).", "Together these used 5.8 vCPU-hours.", "These runs were for 3 cuts of its faces together."]}}